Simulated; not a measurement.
{"formula": "TlNp2Br8", "space_group": "P-1", "property": "orbital make-up of the electronic states", "method": {"name": "r²SCAN+U (U = 1 eV on Np), with Löwdin's projections of the states", "program": "dft", "known_error": "We haven't tested it with a U on an f shell, and without a U another choice of orbitals often changes a share by 10 to 60% of itself, and typically moves a centre by 0.1 eV, or by 0.3 for an early metal's d and 0.7 for a metal's p."}, "notes": ["The DFT code projects the states on free atoms' orbitals, made orthogonal by Löwdin's method, and our own script averages over energy, so counts and shares are approximate.", "A shell's centre is the mean energy of the middle 80% of its filled states, over all its element's atoms, and its marks are the means around their 10% and 90% points. Its count includes its share of the bonds, so a formally empty shell has one too.", "Energies are from the Fermi level, and states are counted down to −12 eV, or −17 for Tl 6s, Tl 6p, Np 6d and Br 4p. A shell may have gaps between its marks, so its centre is a mean and needn't be a level. Weight in a distant band can pull a mark far out, and the centre too.", "The U lowers the filled states of the shell that it acts on and raises the empty ones, so these figures depend on its size.", "In reality the 5f states of Np are much changed by spin–orbit coupling and by correlation, which are left out, so their figures are only a rough guide.", "Densities of states are of both spins, and are converged to about 5%, except beside narrow peaks and in dips. Those at the Fermi level are averaged over about 0.1 eV, so beside a steep edge they take in its tail.", "The rest of the states lies in shells that aren't named, such as most elements' outer s, or in no orbital, as between the atoms. Most metals' empty p shells aren't projected on, so their neighbours' counts and shares take in part of that weight.", "The d shell of Np is wide enough to take in part of the neighbours' states, so its weight in the filled states and at the Fermi level can be too high.", "These states are calculated without spin–orbit coupling, which would split Br 4p and Tl 6p.", "The remaining notes are on the crystal's structure and ground state.", "The ground state's moments on neptunium are the spins alone, without the orbital moments that spin–orbit coupling brings. The real moments on neptunium, and their order, may be quite different, or they may vanish.", "r²SCAN+U can choose the wrong magnetic order, or give one to a crystal that really has none."], "caution": "The crystal's structure or ground state is in some doubt; see the notes after the results.", "values": {"filled_shells": {"Tl 6s": {"electrons_per_atom": 2.0, "centre_eV": -3.84, "lower_mark_eV": -4.7, "upper_mark_eV": -1.1}, "Tl 6p": {"electrons_per_atom": 0.7, "centre_eV": null, "lower_mark_eV": null, "upper_mark_eV": -1.2}, "Np 6d": {"electrons_per_atom": 1.9, "centre_eV": null, "lower_mark_eV": null, "upper_mark_eV": -1.4}, "Np 5f": {"electrons_per_atom": 4.0, "centre_eV": -1.11, "lower_mark_eV": -2.2, "upper_mark_eV": -0.3}, "Br 4p": {"electrons_per_atom": 5.3, "centre_eV": -2.06, "lower_mark_eV": -3.5, "upper_mark_eV": -0.7}}, "states_at_the_fermi_level_per_eV_per_atom": 0.31, "mean_states_per_eV_per_atom_in_ranges_from_the_fermi_level": {"−1.5 to 0 eV": 1.3, "−0.3 to 0 eV": 0.3, "0 to 0.3 eV": 0.29, "0 to 1.5 eV": 0.061}, "shares_at_the_fermi_level_percent": {"Np 5f": 81, "Br 4p": 17, "Np 6d": 1, "the rest": 1}, "states_at_the_fermi_level_per_eV_per_atom_of_its_element": {"Tl 6s": 0.004, "Tl 6p": 0.004, "Np 6d": 0.02, "Np 5f": 1.4, "Br 4p": 0.071}}, "structure": {"cell": {"a": 5.908, "b": 7.519, "c": 8.374, "alpha": 111.27, "beta": 93.97, "gamma": 96.46}, "sites": [["Tl", "1a", 0, 0, 0], ["Np", "2i", 0.4797, 0.6709, 0.3129], ["Br", "2i", 0.0152, 0.6968, 0.2152], ["Br", "2i", 0.2228, 0.3759, 0.4166], ["Br", "2i", 0.3401, 0.9337, 0.6391], ["Br", "2i", 0.4775, 0.7044, 0.9544]], "relaxed_in": "r²SCAN+U (U = 1 eV on Np)", "starting_structure": "a calculated one from the Alexandria database"}, "ground_state": {"method": "r²SCAN+U", "program": "dft", "energy_above_hull_meV_per_atom": 52, "magnetic_order": "ferromagnetic", "kind_of_order_is_decided_in_this_method": false}, "notes_on_the_results": {"notes": ["Part of Tl 6p lies far down, among the s bands, which pull its lower mark down to −14.3 eV, and can pull its centre too, which comes out at −4.41 eV, so neither is given as a value.", "Part of Np 6d lies far down, among the s bands, which pull its lower mark down to −14.2 eV, and can pull its centre too, which comes out at −4.27 eV, so neither is given as a value.", "Within 1.5 eV of the Fermi level the density of states, per eV and atom and averaged over about 0.1 eV, is highest (2.02) at −1.00 eV. Within 1.5 eV of the Fermi level it is lowest (0.000) at +1.10 eV.", "The remaining notes are on the crystal's structure and ground state.", "The crystal's relaxation moved far from the starting structure.", "The crystal's relaxation began in space group C2/m with 11 atoms in the primitive cell, and didn't keep that symmetry.", "The magnetic order is undecided, since the lowest states are too close to rank with confidence.", "The electrons with a U may settle in several states, and this is the lowest that a search found in this cell. An order of f orbitals can distort a crystal far more here than it really does.", "The crystal comes out as a metal with its U, which suits insulators: a U favours moments, and an order of charges or orbitals that would open a gap can be missed.", "Spin–orbit coupling takes the ground state's density of states at the Fermi level from 0.31 to 0.40 per eV per atom."]}, "run_times": {"this_property": ["r²SCAN+U single point with density of states (11 atoms, 150 k-points, 990-point k-mesh for the density of states, spin-polarised): 5.6 min on 16 vCPUs (Intel Xeon)."]}}